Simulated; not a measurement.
{"formula": "MgAg6Ga5", "space_group": "C2/m", "property": "optical response and colour of a metal", "method": {"name": "r²SCAN", "program": "dft", "known_error": "In our tests on 21 metals, its reflectance near 633 nm missed the measured one by 4 percentage points in the median, but by 19 to 28 in copper, TiN and AuAl₂, and in an earlier test by 38 in VN."}, "notes": ["The spectrum is that of independent particles, without local fields or spin–orbit coupling. The free electrons' damping isn't calculated, but taken as 0.1 eV. The transitions between bands are smeared by 0.1 eV, and their lifetimes, which would smooth peaks and dips, are left out.", "A reflectance is a flat surface's at normal incidence, and the colour is that of its mirror reflection in daylight. They and ε are means over polarisations. The film is free-standing and has that mean ε, and the sunlight is AM1.5G. The sphere is far smaller than the wavelength, and a value for a range is a mean over photon energy.", "r²SCAN puts the filled d bands of Ag too high, so any transitions from them begin too low, in a true metal by some tenths of an eV.", "The lowest plasmon is taken as the first energy at which ε₁ rises through zero with an ε₂ under 2, or under 5 if that zero is sharp. The strongest peak of energy loss can lie far higher. Over 8 eV ε₁ often grazes zero, so the plasmon can be many eV wide, and another zero could have counted. Its energy hasn't been tested against measurement."], "structure": {"cell": {"a": 9.278, "b": 8.794, "c": 5.144, "beta": 101.73}, "sites": [["Mg", "2a", 0, 0, 0], ["Ag", "4i", 0.2478, 0, 0.7401], ["Ag", "8j", 0.25, 0.168, 0.2462], ["Ga", "2d", 0, 0.5, 0.5], ["Ga", "4g", 0, 0.3384, 0], ["Ga", "4h", 0, 0.1734, 0.5]], "relaxed_in": "r²SCAN", "starting_structure": "a calculated one from the Alexandria database"}, "values": {"unscreened_plasma_energy_of_free_electrons_eV": 7.15, "least_unscreened_plasma_energy_over_polarisations_eV": 6.37, "polarisation_of_plasmon_and_onset": "in the direction in which the crystal conducts best", "lowest_plasmon_eV": 10.01, "interband_onset_eV": null, "reflectance_percent": {"450 nm": 80, "550 nm": 82, "633 nm": 80, "650 nm": 80}, "permittivity_at_633_nm": {"ε1": -26, "ε2": 19}, "interband_ε2": {"0.5 eV": 163, "0.75 eV": 76, "1 eV": 45, "1.25 eV": 32, "1.5 eV": 24, "2 eV": 18, "3 eV": 6.5, "5 eV": 3.9}, "plasmonic_quality_−ε1/ε2_at_633_nm": 1.4, "colour_CIELAB": {"L*": 92, "a*": -1, "b*": 1, "C*": 1}, "sunlight_absorbed_by_an_opaque_piece_percent": 17, "daylight_through_a_10_nm_film_percent": 20, "width_of_hyperbolic_range_eV": 0.0, "absorption_of_a_small_sphere_in_water_um2_per_um3": {"400 to 700 nm": 8.4, "700 to 1350 nm": 2.1}, "mean_interband_ε2_from_800_to_2500_nm": 59}, "ground_state": {"method": "r²SCAN", "program": "dft", "energy_above_hull_meV_per_atom": 55, "magnetic_order": "none"}, "notes_on_the_results": {"notes": ["The free electrons' plasma energy is 7.15 eV (7.9 along c, 7.1 along b and 6.4 perpendicular to the bc plane). The plasmon is given for light polarised in the direction in which the crystal conducts best. With the transitions between bands, the lowest plasmon lies at 10.01 eV, where that polarisation's ε₁ rises through zero and ε₂, with the free electrons' part, is 1.4.", "For light polarised in the direction in which the crystal conducts best, the ε₂ of the transitions between bands is already over 1 at 0.3 eV, the lowest energy that is looked at, so no onset is given. A clear window, in which it stays under 1 just above the plasmon, is looked for only where the plasmon lies under 5 eV.", "At 633 nm, by axis, ε is −32 + 18i along b, −32 + 13i at 3° from c and −14 + 26i nearly perpendicular to the bc plane. Depending on the polarisation, the reflectance runs from 69 to 88%, a contrast of 19 points.", "The absorption of a small sphere of it in water has no strong, clear peak between 0.5 and 5 eV, but rises to 140 μm² per μm³ by 5 eV. The sphere's plasmon needs ε₁ near −3.5 and a small ε₂."]}, "run_times": {"this_property": ["r²SCAN single point with independent-particle optics (12 atoms, 324 k-points, 158 bands, k·p interpolation between the k-points): 82 s on 16 vCPUs (AMD EPYC)."]}}